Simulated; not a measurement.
{"formula": "TlBi2Cl7", "space_group": "P-1", "property": "lattice thermal conductivity", "of": {"temperature_K": 300}, "method": {"name": "the phonons' Boltzmann equation with three-phonon, four-phonon and isotope scattering, and wave-like tunnelling between branches, on forces from r²SCAN+rVV10", "program": "The DFT code, phono3py 4.13 and FourPhonon 1.3, with our own scripts for the force constants", "known_error": "In our tests near 300 K, some in PBEsol, crystals that were too anharmonic for this method or had imaginary modes came out at 0.3 to 4 times the measured value."}, "notes": ["The crystal is taken as perfectly ordered, and any mixing of its elements on one kind of site, as in a solid solution, would usually lower the conductivity, and greatly if their masses differ widely.", "An element's sites are numbered in the order in which the structure lists them.", "Wavevectors q are in the reciprocal axes of the conventional cell.", "The vibrations are calculated without spin–orbit coupling, which can shift them with such heavy atoms.", "The remaining notes are on the crystal's structure and ground state.", "Without spin–orbit coupling, the gap in r²SCAN+rVV10 of a compound of Pb, Bi or Po can be far wider than the real one, as it is in PbTe and Bi₂Te₃.", "With spin–orbit coupling a gap in r²SCAN+rVV10 is usually too narrow, so it needn't be nearer the real one than the gap without."], "caution": "Some of these results are doubtful; see the notes after them.", "values": {"conductivity_W_per_m_K": null}, "structure": {"cell": {"a": 6.844, "b": 8.696, "c": 10.667, "alpha": 75.38, "beta": 72.25, "gamma": 73.34}, "sites": [["Tl", "2i", 0.0748, 0.165, 0.128], ["Bi", "2i", 0.318, 0.6292, 0.1637], ["Bi", "2i", 0.4215, 0.2538, 0.53], ["Cl", "2i", 0.0874, 0.2463, 0.8026], ["Cl", "2i", 0.1738, 0.3479, 0.3612], ["Cl", "2i", 0.2556, 0.4893, 0.9865], ["Cl", "2i", 0.2775, 0.8497, 0.326], ["Cl", "2i", 0.3027, 0.9467, 0.6231], ["Cl", "2i", 0.3595, 0.8708, 0.969], ["Cl", "2i", 0.3527, 0.5462, 0.6485]], "relaxed_in": "r²SCAN+rVV10", "starting_structure": "a calculated one from the Materials Project"}, "ground_state": {"method": "r²SCAN+rVV10", "program": "dft", "energy_above_hull_meV_per_atom": 0, "magnetic_order": "none"}, "notes_on_the_results": {"notes": ["The conductivity isn't settled, since at 300 K the calculated widths of its phonons are on average 13.7% of their frequencies, and we trust this perturbation theory only up to 8%. The fitted force constants give no imaginary phonon.", "The solution itself came to 0.32 W/(m K), as a mean over directions. That and the figures below may be far off, and count as no values. In our tests, crystals that were too anharmonic mostly came out at 0.4 to 0.9 times their measured conductivities, but CuI at 4 times. The force constants were fitted to the forces in 142 randomly displaced supercells, with Born charges found by perturbation theory with r²SCAN.", "By direction, the solution came to 0.29 W/(m K) along a, 0.36 along b and 0.33 along c, and its principal values are 0.27, 0.32 and 0.38. The lowest lies 34° from the normal to b and c.", "The heat capacity is 1.40 MJ/(m³ K). In displacements as large as classical thermal motion's, the cubic forces are 22% of the harmonic ones. The strongest bonds set that figure, which says little of a loosely held atom. Over all the modes, most of which carry little heat, the phonons' widths are on average 13.7% of their frequencies. Four-phonon collisions make 31% of the scattering of those that carry the heat.", "Half of the heat is carried by phonons below 27 cm⁻¹, and nine tenths below 192, in a spectrum that reaches 285. Half is carried by free paths of over 0.86 nm, in modes that hold 2.2% of the heat capacity. Half is carried by phonons that are faster than 0.97 km/s, and half by those that live longer than 1.3 ps. These medians follow whichever modes still carry the heat, so more scattering can raise them.", "By frequency, in steps of 25 cm⁻¹ from zero, the shares of the heat are 48, 14, 7, 6, 5, 6, 2, 3, 4 and 3%, with 3% above 250. By branch, counted from the lowest at each wavevector, the first 6 carry 17, 22, 8, 2, 3 and 2%, and the other 54 together 46%.", "These are the 8 modes with the largest shares of the heat on this mesh of 315 wavevectors, each with its number of equivalent wavevectors, its frequency, speed and lifetime, and their joint share: branch 2 at q = (1/9, 0, 0), ×2, 8 cm⁻¹, 1.3 km/s, 15 ps, 2.3%; branch 2 at q = (1/9, 0, 1/5), ×2, 11 cm⁻¹, 1.4 km/s, 13 ps, 2.2%; branch 2 at q = (0, 0, 1/5), ×2, 10 cm⁻¹, 1.4 km/s, 11 ps, 2.2%; branch 2 at q = (0, 1/7, 0), ×2, 8 cm⁻¹, 1.4 km/s, 12 ps, 1.9%; branch 1 at q = (1/9, 0, 1/5), ×2, 8 cm⁻¹, 1.5 km/s, 9.2 ps, 1.9%; branch 3 at q = (1/9, 0, 0), ×2, 13 cm⁻¹, 2.1 km/s, 4.8 ps, 1.9%; branch 1 at q = (0, 1/7, 0), ×2, 6 cm⁻¹, 1.1 km/s, 18 ps, 1.9%; branch 2 at q = (1/9, 1/7, 1/5), ×2, 12 cm⁻¹, 1.4 km/s, 8.6 ps, 1.6%. The modes nearest Γ also stand for the longer waves that the mesh misses, so their shares, and those of the lowest frequencies, depend on the mesh. The four-phonon rates are sampled at random, so the lifetime and share of a mode that is scattered mostly that way can be far off.", "It would be 16% higher without four-phonon scattering, the same with one isotope of each element, and the same by relaxation times, which treat every collision as resisting the flow. Tunnelling between modes gives 72% of it, or 0.23 W/(m K), which is left out of the shares of the heat above. Our own correction for the longest sound waves, which phono3py's mesh samples poorly, gives 3% of the conductivity. In grains of 100 nm, whose walls scatter every phonon, it is 0.31 W/(m K), or 97% as much. That includes 0.23 W/(m K) of tunnelling, which was calculated again with the walls' scattering added to the modes' widths. Of the heat in those grains, tunnelling aside, half is carried below 29 cm⁻¹ and nine tenths below 196, and the lowest three branches carry 44%. With tunnelling, the conductivity within such a grain is 0.29 W/(m K) along a, 0.36 along b and 0.33 along c. Tunnelling isn't calculated again for the mean values without four-phonon scattering and with one isotope of each element, but is held at 0.23 W/(m K).", "By the fitted force constants, the lowest optical mode at Γ is 20 cm⁻¹, with 61% of its kinetic energy on Tl, 21% on Bi (19% on Bi2) and 18% on Cl; and the lowest mode of the waves that double the cell, at q = (0, 0, 1/2), is 13 cm⁻¹, with 45% of its kinetic energy on Bi (33% on Bi2 and 12% on Bi1), 28% on Tl and 28% on Cl. Under 40 cm⁻¹ the fit can be off by tens of cm⁻¹, and can hide a weak instability. A mode can be low because its atoms are heavy, so these shares needn't show which atom is held most loosely.", "At 300 K its phonons are strongly damped. Heat then also shifts their frequencies, which is left out, and can change the value by a third or more.", "A separate calculation of its harmonic spectrum, by frozen waves, found no imaginary mode at its own wavevectors."]}, "run_times": {"this_property": ["Drawing of randomly displaced supercells: 3 s on 4 vCPUs (Intel Xeon).", "r²SCAN+rVV10 single point, 142 runs: from 8 s (60 atoms, 2 k-points) to 34 s (100 atoms, 4 k-points) on 16 vCPUs (AMD EPYC), summing to 36 min.", "r²SCAN+rVV10 single point, 4 runs (60 atoms, 1 k-point): 16 to 18 s each on 4 vCPUs (AMD EPYC), summing to 66 s.", "r²SCAN DFPT permittivity and Born charges with their ground state (20 atoms, 18 k-points, further k-points of its own for the field's response): 37 s on 16 vCPUs (AMD EPYC).", "phono3py and FourPhonon, phonon Boltzmann transport with three-phonon scattering and randomly sampled four-phonon processes, after a fit of force constants to given forces (20 atoms, 315 three-phonon q-points): 18 min on 16 vCPUs (AMD EPYC).", "Together these used 15 vCPU-hours."]}}